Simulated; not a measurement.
{"formula": "Sr2Pt4InGa3", "space_group": "P-4m2", "property": "relaxed structure and formation energy", "method": {"name": "r²SCAN", "program": "our DFT code", "known_error": "On alloys and other crystals with few anions or none in our tests, it missed measured formation enthalpies by 0.05 eV per atom and volumes by 1.5% on average. Its competing phases and elements may have used any of our builds. Put on one zero, their energies agreed within 0.13 meV per atom in nine of ten, but about one magnetic run in fifty ended in another state."}, "notes": ["A learned potential took the relaxation's first steps, and DFT finished it. No distortion of lower symmetry was looked for, except any that an order of spins or orbitals brings, so the crystal may be unstable against one.", "The values with spin–orbit coupling rest on a further run, with no atom moved. All the others leave it out. In our tests on six compounds, our DFT code and VASP differed by 0.01 eV per atom on average in the coupling's effect on the formation energy.", "The hull is built from a list of measured and predicted phases of these elements, in the same method. Most of those were relaxed by a learned potential and then loosely by DFT, which in a few left the potential's cell as it was.", "In our tests the cohesive energies of 22 transition metals missed by 0.4 eV per atom on average, and a compound carries its elements' errors in proportion.", "The states at the Fermi level are averaged over about 0.1 eV.", "A label such as Pt1 counts that element's sites, in the structure's order.", "The formation energy is relative to fcc Sr (ferromagnetic in r²SCAN, unlike the real metal; the moments lower that metal by about 8 meV per Sr atom), fcc Pt, tetragonal In and α-Ga.", "Our list of phases has no other structure of this formula, so none was compared."], "values": {"formation_energy_eV_per_atom": -0.9, "energy_above_hull_meV_per_atom": 12, "cohesive_energy_eV_per_atom": 4.62, "band_gap_eV": 0.0, "states_at_fermi_level_per_eV_per_atom": 0.44, "unenhanced_sommerfeld_coefficient_mJ_per_K2_per_mol_of_atoms": 1.05, "density_g_per_cm3": 10.31, "volume_Å3_per_atom": 20.6, "magnetic_order": "none", "formation_energy_with_spin_orbit_eV_per_atom": -0.869, "band_gap_with_spin_orbit_eV": 0.0, "states_at_fermi_level_with_spin_orbit_per_eV_per_atom": 0.44, "dimensions_of_bonding": 3, "is_polar": false, "nearest_neighbours_Å": {"Pt–Ga": 2.5, "Pt–In": 2.67, "Sr–Pt": 3.33}, "neighbours": {"Sr": "8 Pt (4 at 3.33 and 4 at 3.39 Å), 6 Ga (4 at 3.40 and 2 at 3.51 Å) and 2 In at 3.51 Å", "Pt1 and Pt2": "4 Ga at 2.54 Å, 4 Pt at 3.15 Å and 4 Sr at 3.33 Å", "Pt3": "3 Ga (1 at 2.50 and 2 at 2.67 Å), 2 In at 2.67 Å and 4 Sr at 3.39 Å", "In": "4 Pt at 2.67 Å, 4 Ga at 3.15 Å and 4 Sr at 3.51 Å [distorted cuboctahedron]", "Ga1": "4 Pt at 2.67 Å, 4 In at 3.15 Å and 4 Sr at 3.51 Å [distorted cuboctahedron]", "Ga2": "5 Pt (1 at 2.50 and 4 at 2.54 Å) and 4 Sr at 3.40 Å"}, "shortest_distances_of_other_pairs_Å": {"Ga–Ga": 3.98}, "lowest_mixture_of_other_formulas": [{"formula": "SrPt2Ga2", "space_group": "P4/nmm", "share_of_atoms": 0.5, "formation_energy_eV_per_atom": -0.935, "structure_is_from": "Alexandria"}, {"formula": "SrPt3Ga2", "space_group": "P6/mmm", "share_of_atoms": 0.3, "formation_energy_eV_per_atom": -0.947, "structure_is_by_analogy": true}, {"formula": "SrPtIn2", "space_group": "Cmcm", "share_of_atoms": 0.2, "formation_energy_eV_per_atom": -0.8, "structure_is_from": "the Materials Project"}], "energy_above_that_mixture_meV_per_atom": 12}, "structure": {"cell": {"a": 4.459, "c": 10.362}, "sites": [["Sr", "2g", 0, 0.5, 0.2388], ["Pt", "1a", 0, 0, 0], ["Pt", "1b", 0.5, 0.5, 0], ["Pt", "2g", 0, 0.5, 0.6414], ["In", "1c", 0.5, 0.5, 0.5], ["Ga", "1d", 0, 0, 0.5], ["Ga", "2g", 0, 0.5, 0.8828]], "relaxed_in": "r²SCAN", "before_relaxation": {"source": "a calculated one from the Alexandria database", "space_group": "P-4m2", "cell": {"a": 4.494, "c": 10.481}, "sites": [["Sr", "2g", 0, 0.5, 0.2385], ["Pt", "1a", 0, 0, 0], ["Pt", "1b", 0.5, 0.5, 0], ["Pt", "2g", 0, 0.5, 0.6415], ["In", "1c", 0.5, 0.5, 0.5], ["Ga", "1d", 0, 0, 0.5], ["Ga", "2g", 0, 0.5, 0.8819]]}}, "notes_on_the_results": {"notes": ["No lower state came from starting with parallel or opposed spins."]}, "run_times": {"relaxation_and_ground_state": ["The learned potential PET-MAD, first guess at the structure, which DFT may not use (10 atoms): 12 s on 4 vCPUs (AMD EPYC).", "Our DFT code, r²SCAN single point, 9 runs (10 atoms): from 13 s (196 k-points, light settings) to 30 s (432 k-points) on 4 vCPUs (AMD EPYC), summing to 3.0 min.", "Our DFT code, r²SCAN single point, 3 runs (20 atoms, spin-polarised, light settings): from 20 s (98 k-points) to 39 s (128 k-points) on 16 vCPUs (AMD EPYC), summing to 86 s.", "Our DFT code, r²SCAN relaxation, 2 runs (10 atoms): 10 s (196 k-points, 5 steps) and 20 s (432 k-points, 6 steps) on 16 vCPUs (AMD EPYC).", "Our DFT code, r²SCAN single point with band energies (10 atoms, 256 k-points, bands at 121 k-points): 16 s on 16 vCPUs (AMD EPYC).", "Our DFT code, r²SCAN single point with density of states (10 atoms, 147 k-points, 1,176-point k-mesh for the density of states): 16 s on 16 vCPUs (AMD EPYC).", "Our DFT code, r²SCAN+SOC single point with density of states (10 atoms, 147 k-points, 1,176-point k-mesh for the density of states): 48 s on 16 vCPUs (AMD EPYC).", "Together these used 65 vCPU-minutes."]}}